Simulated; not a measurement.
{"subject": "Diffusion of Zr in place of Cu, with one Cu vacancy, along the Σ5 (310)[001] symmetric tilt boundary of CuAl2 (θ phase)", "series": ["Vacancies, alone or with a guest, diffusing along the Σ5 (310)[001] symmetric tilt boundary of CuAl2 (θ phase), in which the moving element changes", "Diffusion of Zr in place of Cu, with one Cu vacancy, along grain boundaries of CuAl2 (θ phase), in which the boundary changes"], "method": "Plane-wave PAW r²SCAN, at a cutoff of 450 eV, with no spin–orbit coupling, zero-point energy, tunnelling or entropy. The periodic cell has 168 sites and one defect, 9.6 Å from its images. Its size is fixed, as are the atoms at its second boundary, 13.4 Å away. The perfect crystal's cell has 96 sites, and meshes that are about as dense. A learned potential proposed the defect's forms and the hops between them, some of several atoms at once, within about 4.5 Å of the boundary. An optimiser of ours then relaxed on r²SCAN's forces the forms that might be lowest, and the forms and saddles of the lowest routes, aiming at 0.03 eV/Å, on 4 k-points and with a Gaussian smearing of 0.25 eV. Those runs had no spin. It passed by those of the host's hops that the potential, corrected by the case's DFT results, put about 0.3 eV or more under their route's top. For some lesser hop it found only a path that stays under the route's top, and no saddle. Hops in which atoms pass from site to site in a ring round the cell, or that take an antisite about half its width from the rest of the defect, were left out. Each relaxed hop was traced from end to end, in steps that move no atom by more than about 1 Å, so a short one may have no points but its ends and its top. No frequencies were calculated. Each energy is a single point on 23 k-points, with a search for lower electronic states, extrapolated from a smearing of 0.15 eV. There the program solves a few k-points and interpolates to the rest, and the search's trials take a coarser mesh. The other methods are such single points on r²SCAN's deciding structures, on 23 k-points, scaled to their own volume of CuAl2: PBEsol (360 eV, lengths × 1.0011) and RPBE (360 eV, lengths × 1.0199). Lengths, charges and moments are r²SCAN's. A route is a chain of hops that carries Zr on without end, at least partly along the named direction, and its migration barrier is its highest point over that defect's lowest form. A guest and its vacancy or extra atom travel together, within about half the cell's width, so routes on which they part are left out. Of the host's atoms only Cu was sent from site to site, so forms and routes with antisites weren't sought, though any that turned up count. They could raise or lower the barrier. Each migration barrier counts from the lowest state in its own cell, so where the boundary binds the mover it can have a higher one than the crystal and still carry more.", "known_errors": "In random cases without a gap, a second search, twice as hard and on another potential, changed the easiest direction's value by 0.03 eV on average (2% of the mean value), and by over 0.1 eV in 4 of 32, and the other direction's by 0.02 eV on average (1% of the mean value), and by over 0.1 eV in 3 of 32. In tests, mostly of metals' grain boundaries, a new search in a cell of about twice the area changed the easiest direction's value by 0.15 eV on average (8% of the mean value), and by over 0.1 eV in 7 of 12, and the other direction's by 0.13 eV on average (6% of the mean value), and by over 0.1 eV in 3 of 11. One ordered boundary or interface at 0 K isn't a real one, which is more disordered and has many routes. ", "lab_check": "Too few measurements could be compared to pass or fail our migration barriers in conducting compounds. The mean error of r²SCAN was 1.56 eV for 3 loosely measured activation energies of guests in films of TiN (205% of their size, with all of ours too high). Such measurements disagree widely, and a film may have open gaps between its grains.", "clean_boundary": {"method": "r²SCAN", "crystal": "θ phase", "sigma": 5, "disorientation_deg": 36.87, "energy_J_m2": 0.273, "excess_volume_A": 0.07, "work_of_separation_J_m2": 2.49, "roomiest_hole_radius_A": 1.96, "roomiest_hole_radius_in_the_bulk_A": 1.85, "repeat_in_coincidence_cells": 1, "found_by": "A search of 829 trials on interatomic potentials, ranked by the learned PET-MAD, varied the grains' slide, the boundary's number of atoms and its repeat, at the crystal's composition. r²SCAN relaxed the lowest candidates, and this is the lowest of those that ended soundly, or the simplest that ties with it."}, "doubts": ["At the boundary a lone Cu vacancy's lowest route passes through antisites in r²SCAN. Those weren't sought systematically beside the guest, so the guest's barrier may be too high, and its values don't compare with that vacancy's.", "Some of these results are doubtful; see the notes after them."], "in_the_perfect_crystal": [{"defect": "Zr in place of Cu, with one Cu vacancy", "searched": {"PET-MAD": {"starts": 111, "forms": 47, "paths": 251}, "r²SCAN": {"forms": 5, "paths": 2}}, "forms": [{"form": "A", "Zr": {"neighbours_A": {"Al": [2.88, 2.88, 2.89, 2.9, 3.01, 3.01, 3.03, 3.03], "Cu": [3.17, 3.18, 3.19, 3.2, 3.23, 3.23]}, "next_atom_beyond_those_A": 3.56, "Voronoi_volume_A3": 19.9, "from_the_nearest_Cu_site_A": 3.22, "Bader_charge_e": 1.25}, "antisites": ["Al on Cu, 2.6 Å from the empty site", "Al on Cu, 4.2 Å from the empty site"], "atoms_between_sites": ["Zr"], "element_of_the_empty_site": "Al", "emptiest_Cu_site_before_it_was_emptied": {"neighbours_A": {"Cu": [2.4, 2.4], "Al": [2.56, 2.56, 2.56, 2.56, 2.56, 2.56, 2.56, 2.56]}, "next_atom_beyond_those_A": 4.24, "Voronoi_volume_A3": 12.1}, "nearest_atom_to_that_site_now_A": 0.21, "Zr_to_that_A": 3.23, "host_atoms_well_off_their_sites": 2, "over_the_lowest_form_eV": {"r²SCAN": 0.0}}, {"form": "B", "Zr": {"neighbours_A": {"Al": [2.87, 2.87, 2.9, 2.9, 3.01, 3.02, 3.03, 3.03], "Cu": [3.18, 3.19, 3.19, 3.2, 3.2, 3.21]}, "next_atom_beyond_those_A": 3.55, "Voronoi_volume_A3": 19.9, "from_the_nearest_Cu_site_A": 3.23}, "antisites": ["Al on Cu, 2.6 Å from the empty site", "Al on Cu, 4.2 Å from the empty site"], "atoms_between_sites": ["Zr"], "element_of_the_empty_site": "Al", "emptiest_Cu_site_before_it_was_emptied": {"neighbours_A": {"Cu": [2.4, 2.4], "Al": [2.56, 2.56, 2.56, 2.56, 2.56, 2.56, 2.56, 2.56]}, "next_atom_beyond_those_A": 4.24, "Voronoi_volume_A3": 12.1}, "nearest_atom_to_that_site_now_A": 0.21, "Zr_to_that_A": 3.23, "host_atoms_well_off_their_sites": 2, "over_the_lowest_form_eV": {"r²SCAN": 0.0}}, {"form": "C", "Zr": {"neighbours_A": {"Cu": [2.68, 2.7, 2.76], "Al": [2.78, 2.88, 2.92, 2.98, 2.98, 3.13, 3.15, 3.17, 3.18, 3.21, 3.27]}, "next_atom_beyond_those_A": 3.92, "Voronoi_volume_A3": 18.4, "from_the_nearest_Cu_site_A": 2.46}, "antisites": ["Al on Cu, 2.6 Å from the empty site", "Al on Cu, 4.2 Å from the empty site", "Zr on Al, 2.9 Å from the empty site"], "element_of_the_empty_site": "Al", "emptiest_Cu_site_before_it_was_emptied": {"neighbours_A": {"Cu": [2.4, 2.4], "Al": [2.56, 2.56, 2.56, 2.56, 2.56, 2.56, 2.56, 2.56]}, "next_atom_beyond_those_A": 4.24, "Voronoi_volume_A3": 12.1}, "nearest_atom_to_that_site_now_A": 0.15, "Zr_to_that_A": 2.65, "host_atoms_well_off_their_sites": 2, "over_the_lowest_form_eV": {"r²SCAN": 1.54}}, {"form": "D", "Zr": {"neighbours_A": {"Cu": [2.55, 2.56]}, "next_atom_beyond_those_A": 2.86, "Voronoi_volume_A3": 19.3, "from_the_nearest_Cu_site_A": 2.11, "Bader_charge_e": 1.24}, "antisites": ["Al on Cu, 2.6 Å from the empty site", "Al on Cu, 4.2 Å from the empty site"], "atoms_between_sites": ["Zr"], "element_of_the_empty_site": "Al", "emptiest_Cu_site_before_it_was_emptied": {"neighbours_A": {"Cu": [2.4, 2.4], "Al": [2.56, 2.56, 2.56, 2.56, 2.56, 2.56, 2.56, 2.56]}, "next_atom_beyond_those_A": 4.24, "Voronoi_volume_A3": 12.1}, "nearest_atom_to_that_site_now_A": 0.15, "Zr_to_that_A": 3.17, "host_atoms_well_off_their_sites": 2, "over_the_lowest_form_eV": {"r²SCAN": 2.03}}], "main_hops": [{"hop": 1, "between_forms": ["C", "D"], "atoms_that_move_A": [["Zr", 1.34]], "Zr_at_the_top": {"neighbours_A": {"Cu": [2.55, 2.56]}, "next_atom_beyond_those_A": 2.86, "Voronoi_volume_A3": 19.3, "Bader_charge_e": 1.24}, "top": "Its higher end, as no barrier was found between the two.", "top_over_its_two_ends_eV": {"r²SCAN": [0.5, 0.0]}, "top_over_the_lowest_form_eV": {"r²SCAN": 2.03}}], "lowest_route_in_any_direction": {"hops_in_a_repeat": 26, "repeat_A": 4.8, "highest_hop": 1, "migration_barrier_eV": {"r²SCAN": 2.03, "PBEsol": 1.81, "RPBE": 1.74}}}], "at_the_boundary": [{"defect": "Zr in place of Cu, with one Cu vacancy", "searched": {"PET-MAD": {"starts": 496, "forms": 444, "paths": 830}, "r²SCAN": {"forms": 61, "paths": 21, "further_tops_looked_at": 24}}, "forms": [{"form": "A", "Zr": {"height_A": 1.34, "neighbours_A": {"Al": [2.74, 2.86, 2.87, 2.88, 2.89, 2.97, 3.05, 3.07, 3.21, 3.27], "Cu": [2.88, 2.88, 3.03, 3.06]}, "next_atom_beyond_those_A": 3.58, "Voronoi_volume_A3": 17.8, "from_the_nearest_Cu_site_A": 2.78}, "emptiest_Cu_site_before_it_was_emptied": {"height_A": 1.99, "neighbours_A": {"Cu": [2.35, 2.45], "Al": [2.38, 2.52, 2.53, 2.54, 2.54, 2.56, 2.67, 2.83]}, "next_atom_beyond_those_A": 3.97, "Voronoi_volume_A3": 12.3}, "nearest_atom_to_that_site_now_A": 1.01, "Zr_to_that_A": 3.52, "host_atoms_well_off_their_sites": 1, "over_the_lowest_form_eV": {"r²SCAN": 0.0}}, {"form": "B", "Zr": {"height_A": 2.45, "neighbours_A": {"Al": [2.76, 2.79, 2.91, 2.92, 2.95, 3.0, 3.12, 3.14, 3.16, 3.26, 3.3], "Cu": [2.79, 2.84, 2.88]}, "next_atom_beyond_those_A": 3.68, "Voronoi_volume_A3": 17.8, "from_the_nearest_Cu_site_A": 2.7}, "antisites": ["Al on Cu, 4.2 Å from the empty site", "Zr on Al, 4.2 Å from the empty site"], "element_of_the_empty_site": "Cu", "emptiest_Cu_site_before_it_was_emptied": {"height_A": 3.79, "neighbours_A": {"Cu": [2.39, 2.41], "Al": [2.52, 2.55, 2.56, 2.56, 2.56, 2.57, 2.57, 2.58]}, "next_atom_beyond_those_A": 3.99, "Voronoi_volume_A3": 12.2}, "nearest_atom_to_that_site_now_A": 0.04, "Zr_to_that_A": 2.78, "host_atoms_well_off_their_sites": 1, "over_the_lowest_form_eV": {"r²SCAN": 0.76}}, {"form": "C", "Zr": {"height_A": 4.26, "neighbours_A": {"Al": [2.74, 2.87, 2.91, 2.91, 2.91, 2.93, 3.01, 3.06, 3.08, 3.24], "Cu": [2.87, 2.9, 2.98, 3.57, 3.59, 3.59, 3.6]}, "next_atom_beyond_those_A": 4.0, "Voronoi_volume_A3": 18.0, "from_the_nearest_Cu_site_A": 2.83}, "antisites": ["Al on Cu, 6.4 Å from the empty site"], "atoms_between_sites": ["Al", "Zr"], "element_of_the_empty_site": "Cu", "emptiest_Cu_site_before_it_was_emptied": {"height_A": 3.79, "neighbours_A": {"Cu": [2.39, 2.41], "Al": [2.52, 2.55, 2.56, 2.56, 2.56, 2.57, 2.57, 2.58]}, "next_atom_beyond_those_A": 3.99, "Voronoi_volume_A3": 12.2}, "nearest_atom_to_that_site_now_A": 0.04, "Zr_to_that_A": 2.89, "host_atoms_well_off_their_sites": 1, "over_the_lowest_form_eV": {"r²SCAN": 0.79}}, {"form": "D", "Zr": {"height_A": 2.56, "neighbours_A": {"Cu": [2.64, 2.77, 3.43], "Al": [2.81, 2.86, 2.92, 2.93, 2.94, 3.03, 3.03, 3.07, 3.11, 3.29, 3.33]}, "next_atom_beyond_those_A": 3.96, "Voronoi_volume_A3": 18.4, "from_the_nearest_Cu_site_A": 2.04}, "antisites": ["Al on Cu, 4.9 Å from the empty site", "Zr on Al, 2.5 Å from the empty site"], "element_of_the_empty_site": "Cu", "emptiest_Cu_site_before_it_was_emptied": {"height_A": 1.99, "neighbours_A": {"Cu": [2.35, 2.45], "Al": [2.38, 2.52, 2.53, 2.54, 2.54, 2.56, 2.67, 2.83]}, "next_atom_beyond_those_A": 3.97, "Voronoi_volume_A3": 12.3}, "nearest_atom_to_that_site_now_A": 0.07, "Zr_to_that_A": 2.95, "host_atoms_well_off_their_sites": 1, "over_the_lowest_form_eV": {"r²SCAN": 1.11}}, {"form": "E", "Zr": {"height_A": 2.56, "neighbours_A": {"Cu": [2.64, 2.96, 3.39], "Al": [2.79, 2.82, 2.86, 2.88, 2.94, 3.02, 3.02, 3.04, 3.12, 3.38, 3.43]}, "next_atom_beyond_those_A": 3.95, "Voronoi_volume_A3": 18.6, "from_the_nearest_Cu_site_A": 1.99}, "antisites": ["Al on Cu, 4.2 Å from the empty site", "Zr on Al, 2.5 Å from the empty site"], "element_of_the_empty_site": "Cu", "emptiest_Cu_site_before_it_was_emptied": {"height_A": 1.99, "neighbours_A": {"Cu": [2.35, 2.45], "Al": [2.38, 2.52, 2.53, 2.54, 2.54, 2.56, 2.67, 2.83]}, "next_atom_beyond_those_A": 3.97, "Voronoi_volume_A3": 12.3}, "nearest_atom_to_that_site_now_A": 0.23, "Zr_to_that_A": 2.6, "host_atoms_well_off_their_sites": 1, "over_the_lowest_form_eV": {"r²SCAN": 1.12}}, {"form": "F", "Zr": {"height_A": 2.6, "neighbours_A": {"Al": [2.67, 2.74, 2.84, 2.85, 2.87, 2.89, 2.91, 2.99], "Cu": [3.0, 3.01, 3.05, 3.06, 3.22, 3.34]}, "next_atom_beyond_those_A": 3.46, "Voronoi_volume_A3": 17.3, "from_the_nearest_Cu_site_A": 2.88}, "emptiest_Cu_site_before_it_was_emptied": {"height_A": 1.99, "neighbours_A": {"Cu": [2.35, 2.45], "Al": [2.38, 2.52, 2.53, 2.54, 2.54, 2.56, 2.67, 2.83]}, "next_atom_beyond_those_A": 3.97, "Voronoi_volume_A3": 12.3}, "nearest_atom_to_that_site_now_A": 1.98, "Zr_to_that_A": 4.45, "host_atoms_well_off_their_sites": 2, "over_the_lowest_form_eV": {"r²SCAN": 1.74}}, {"form": "G", "Zr": {"height_A": 2.63, "neighbours_A": {"Cu": [2.67, 2.68, 2.91], "Al": [2.88, 2.91, 3.03, 3.03, 3.06, 3.09, 3.14, 3.2]}, "next_atom_beyond_those_A": 3.42, "Voronoi_volume_A3": 19.6, "from_the_nearest_Cu_site_A": 1.85}, "antisites": ["Al on Cu, 2.6 Å from the empty site", "Al on Cu, 4.3 Å from the empty site"], "atoms_between_sites": ["Cu", "Zr"], "element_of_the_empty_site": "Al", "emptiest_Cu_site_before_it_was_emptied": {"height_A": 1.99, "neighbours_A": {"Cu": [2.35, 2.45], "Al": [2.38, 2.52, 2.53, 2.54, 2.54, 2.56, 2.67, 2.83]}, "next_atom_beyond_those_A": 3.97, "Voronoi_volume_A3": 12.3}, "nearest_atom_to_that_site_now_A": 0.06, "Zr_to_that_A": 3.09, "host_atoms_well_off_their_sites": 2, "over_the_lowest_form_eV": {"r²SCAN": 1.89}}], "main_hops": [{"hop": 1, "between_forms": ["C", "G"], "atoms_that_move_A": [["Al", 2.56], ["Zr", 2.08], ["Al", 1.13]], "Zr_at_the_top": {"height_A": 2.81, "neighbours_A": {"Cu": [2.65, 2.68, 2.84], "Al": [2.88, 2.9, 2.98, 3.01, 3.02, 3.12, 3.12, 3.19, 3.31]}, "next_atom_beyond_those_A": 3.43, "Voronoi_volume_A3": 18.9}, "top_over_its_two_ends_eV": {"r²SCAN": [1.22, 0.12]}, "top_over_the_lowest_form_eV": {"r²SCAN": 2.01}}, {"hop": 2, "between_forms": ["E", "D"], "atoms_that_move_A": [["Cu", 2.57], ["Zr", 0.86]], "Zr_at_the_top": {"height_A": 2.41, "neighbours_A": {"Cu": [2.61, 2.8], "Al": [2.8, 2.87, 2.87, 2.95, 2.95, 3.0, 3.01, 3.1, 3.13, 3.13, 3.3]}, "next_atom_beyond_those_A": 3.59, "Voronoi_volume_A3": 17.7}, "top_over_its_two_ends_eV": {"r²SCAN": [1.19, 1.21]}, "top_over_the_lowest_form_eV": {"r²SCAN": 2.32}}, {"hop": 3, "between_forms": ["E", "one that isn't listed"], "atoms_that_move_A": [["Al", 2.8], ["Al", 2.46], ["Al", 1.28]], "Al_at_the_top": {"height_A": 0.99, "neighbours_A": {"Cu": [2.33, 2.56], "Al": [2.48, 2.72, 2.73, 2.85], "Zr": [2.94]}, "next_atom_beyond_those_A": 3.01, "Voronoi_volume_A3": 16.1}, "top_over_the_lowest_form_eV": {"r²SCAN": 2.32}}, {"hop": 4, "between_forms": ["F", "B"], "atoms_that_move_A": [["Al", 2.6], ["Zr", 2.55], ["Al", 1.66], ["Al", 1.18]], "Zr_at_the_top": {"height_A": 2.31, "neighbours_A": {"Cu": [2.72, 3.03, 3.38], "Al": [2.76, 2.76, 2.83, 2.91, 2.98, 3.12, 3.39]}, "next_atom_beyond_those_A": 3.44, "Voronoi_volume_A3": 20.8}, "top_over_its_two_ends_eV": {"r²SCAN": [1.56, 2.55]}, "top_over_the_lowest_form_eV": {"r²SCAN": 3.3}}], "lowest_route_along_[001]": {"hops_in_a_repeat": 15, "repeat_A": {"[001]": 4.8, "[1-30]": 0.0}, "highest_hop": 3, "migration_barrier_eV": {"r²SCAN": 2.32, "PBEsol": 2.28, "RPBE": 1.92}}, "lowest_route_along_[1-30]": {"hops_in_a_repeat": 38, "repeat_A": {"[001]": 2.4, "[1-30]": 9.49}, "highest_hop": 4, "migration_barrier_eV": {"r²SCAN": 3.3, "PBEsol": 3.44, "RPBE": 2.88}}}], "result": {"in the perfect crystal": {"migration_barrier_eV": {"r²SCAN": 2.03, "PBEsol": 1.81, "RPBE": 1.74}}, "along [001]": {"migration_barrier_eV": {"r²SCAN": 2.32, "PBEsol": 2.28, "RPBE": 1.92}}, "along [1-30]": {"migration_barrier_eV": {"r²SCAN": 3.3, "PBEsol": 3.44, "RPBE": 2.88}}, "segregation_energy_eV_negative_if_bound": {"r²SCAN": -0.44, "PBEsol": -0.64, "RPBE": -0.45}, "easiest_top_over_the_lowest_state_in_the_perfect_crystal_eV": {"r²SCAN": 1.87, "PBEsol": 1.64, "RPBE": 1.48}, "easiest_direction_less_the_perfect_crystal_eV": {"r²SCAN": 0.28, "PBEsol": 0.46, "RPBE": 0.19}, "agreement": "The methods agree on the sign. In r²SCAN, PBEsol and RPBE the migration barrier is higher along the boundary. They span 0.27 eV, or 59% of the largest.", "with_the_segregation_energy_counted": {"about": "That difference plus the segregation energy is the change in the activation energy of the flux that this defect carries, while it's dilute and in equilibrium with the perfect crystal. A strongly bound one soon fills its sites, and then gains less. Another defect may carry more.", "easiest_direction_less_the_perfect_crystal_eV": {"r²SCAN": -0.16, "PBEsol": -0.18, "RPBE": -0.26}, "agreement": "The methods agree on the sign. In r²SCAN, PBEsol and RPBE that flux has a lower activation energy along the boundary. They span 0.10 eV, or 38% of the largest."}, "log10_rates": {"about": "The common logarithm of (kT/h) exp(−E/kT), per second, with that migration barrier as E. The prefactor is assumed, and entropies and correlation are left out, so it may be off by a few powers of ten. It's for a defect that is already there.", "at_100_C": {"easiest direction": {"r²SCAN": -18.4, "PBEsol": -17.9, "RPBE": -13.0, "spread": 5.4}, "perfect crystal": {"r²SCAN": -14.5, "PBEsol": -11.6, "RPBE": -10.6, "spread": 3.9}}, "at_400_C": {"easiest direction": {"r²SCAN": -4.2, "PBEsol": -3.9, "RPBE": -1.2, "spread": 3.0}, "perfect crystal": {"r²SCAN": -2.1, "PBEsol": -0.4, "RPBE": 0.1, "spread": 2.2}}}}, "structures": {"of": "Zr in place of Cu, with one Cu vacancy, at the boundary, relaxed in r²SCAN", "cell_A": [[9.5995, 0.0, 0.0], [-2.3999, 9.4891, 0.0], [0.0, 0.0, 26.7024]], "boundary_at_z_A": 13.35, "symbols": "Al Al Al Al Al Al Al Al Al Al Al Al Al Al Al Al Cu Cu Cu Cu Cu Cu Cu Cu Cu Cu Cu Cu Al Al Al Al Al Al Al Al Al Al Al Al Al Al Al Al Al Al Al Al Al Al Al Al Al Al Al Al Al Al Al Al Al Al Al Al Al Al Al Al Al Al Al Al Al Al Al Al Al Al Al Al Al Al Al Al Al Al Al Al Al Al Al Al Al Al Al Al Al Al Al Al Al Al Al Al Al Al Al Al Al Al Al Al Al Al Al Al Al Al Al Al Al Al Al Al Cu Cu Cu Cu Cu Cu Cu Cu Cu Cu Cu Cu Cu Cu Cu Cu Cu Cu Cu Cu Cu Cu Cu Cu Cu Cu Cu Cu Cu Cu Cu Cu Cu Cu Cu Cu Cu Cu Cu Cu Cu Cu Zr", "lowest_form_A": [[4.8, 6.38, 0.0], [4.8, 3.39, 0.0], [2.4, 5.23, 0.0], [2.4, 8.3, 0.0], [4.8, 8.8, 1.51], [2.4, 2.55, 1.64], [2.4, 2.55, 25.06], [4.8, 8.8, 25.19], [9.6, 6.38, 0.0], [9.6, 3.39, 0.0], [7.2, 5.23, 0.0], [7.2, 8.3, 0.0], [9.6, 8.8, 1.51], [7.2, 2.55, 1.64], [7.2, 2.55, 25.06], [9.6, 8.8, 25.19], [1.2, 1.06, 0.0], [3.6, 1.06, 0.0], [5.97, 4.74, 1.99], [3.63, 4.74, 1.99], [3.63, 4.74, 24.72], [5.97, 4.74, 24.72], [6.0, 1.06, 0.0], [8.4, 1.06, 0.0], [10.77, 4.74, 1.99], [8.43, 4.74, 1.99], [8.43, 4.74, 24.72], [10.77, 4.74, 24.72], [4.8, 0.73, 2.24], [2.4, 6.95, 2.27], [4.81, 3.11, 3.52], [4.81, 6.3, 3.62], [2.41, 1.3, 4.07], [2.4, 4.49, 4.2], [2.41, 6.93, 5.38], [4.81, 0.59, 5.46], [4.83, 5.08, 6.01], [4.81, 8.25, 6.04], [2.4, 1.18, 7.23], [2.4, 4.45, 7.27], [2.42, 8.86, 7.87], [4.83, 2.54, 7.95], [4.75, 5.01, 9.23], [4.82, 8.13, 9.33], [2.42, 3.07, 9.49], [2.4, 6.48, 9.82], [4.84, 2.56, 10.94], [2.29, 8.88, 11.16], [4.63, 6.8, 11.76], [2.46, -2.59, 11.77], [2.26, 3.13, 14.2], [2.35, 6.28, 13.67], [4.48, 4.18, 13.19], [4.93, 1.22, 13.37], [2.36, 0.56, 14.93], [4.83, 6.98, 15.02], [2.37, 8.78, 15.63], [4.77, 2.59, 15.68], [2.35, 6.43, 16.92], [2.35, 3.22, 17.04], [4.75, 8.21, 17.45], [4.76, 5.04, 17.57], [4.76, 2.58, 18.74], [2.35, 8.91, 18.83], [2.37, 4.44, 19.39], [2.36, 1.21, 19.41], [4.78, 8.31, 20.66], [4.77, 5.09, 20.7], [4.78, 0.62, 21.25], [2.37, 6.95, 21.34], [2.39, 4.5, 22.49], [2.38, 1.32, 22.63], [4.8, 6.31, 23.09], [4.79, 3.12, 23.18], [2.39, 6.95, 24.43], [4.8, 0.74, 24.46], [9.6, 0.73, 2.24], [7.2, 6.94, 2.27], [9.6, 3.11, 3.51], [9.6, 6.3, 3.62], [7.21, 1.3, 4.07], [7.2, 4.49, 4.21], [7.2, 6.92, 5.39], [9.6, 0.59, 5.45], [9.6, 5.07, 6.0], [9.6, 8.25, 6.05], [7.22, 1.16, 7.26], [7.21, 4.38, 7.4], [7.21, 8.86, 7.86], [9.6, 2.57, 7.96], [9.66, 5.02, 9.23], [9.59, 8.15, 9.31], [7.21, 3.18, 9.75], [7.2, 6.39, 9.9], [9.57, 2.59, 10.98], [7.3, 8.85, 11.12], [11.76, 4.51, 11.64], [7.2, 0.66, 11.79], [7.15, 3.2, 13.25], [7.17, 6.15, 13.29], [9.66, 4.36, 13.32], [9.46, 1.24, 13.36], [7.18, 0.65, 14.9], [9.49, 7.01, 15.0], [7.15, 8.77, 15.61], [9.48, 2.6, 15.69], [7.14, 6.38, 16.87], [7.12, 3.24, 16.96], [9.56, 8.2, 17.45], [9.51, 5.02, 17.61], [9.55, 2.56, 18.74], [7.15, 8.9, 18.81], [7.16, 4.42, 19.35], [7.16, 1.21, 19.42], [9.57, 8.31, 20.66], [9.56, 5.09, 20.72], [9.58, 0.6, 21.24], [7.17, 6.94, 21.33], [7.19, 4.5, 22.5], [7.18, 1.32, 22.63], [9.59, 6.31, 23.1], [9.58, 3.12, 23.18], [7.19, 6.95, 24.43], [9.6, 0.74, 24.46], [6.0, 8.55, 3.79], [3.61, 8.56, 3.79], [1.21, 2.83, 5.71], [3.61, 2.83, 5.72], [3.61, 6.64, 7.62], [6.01, 6.62, 7.64], [1.2, 0.89, 9.47], [3.61, 0.88, 9.47], [5.98, 8.43, 13.31], [3.59, 8.44, 13.36], [1.12, 4.85, 15.46], [3.56, 4.83, 15.4], [1.15, 0.94, 17.14], [3.55, 0.95, 17.15], [5.95, 6.67, 19.09], [3.55, 6.68, 19.11], [3.57, 2.84, 20.97], [1.18, 2.84, 20.97], [3.59, 8.57, 22.91], [5.98, 8.57, 22.92], [10.8, 8.56, 3.79], [8.41, 8.56, 3.79], [6.02, 2.82, 5.74], [8.41, 2.83, 5.74], [8.4, 6.62, 7.63], [10.79, 6.64, 7.62], [8.4, 0.9, 9.51], [6.03, 0.88, 9.51], [8.39, 4.75, 11.37], [5.98, 4.73, 11.4], [10.77, 8.53, 13.36], [8.37, 8.52, 13.33], [5.96, 4.74, 15.19], [8.29, 4.78, 15.3], [5.96, 0.96, 17.17], [8.33, 0.95, 17.17], [10.75, 6.67, 19.12], [8.35, 6.68, 19.1], [8.37, 2.84, 20.97], [5.98, 2.85, 20.97], [8.39, 8.57, 22.92], [10.78, 8.57, 22.92], [2.41, 1.49, 12.01]], "top_of_the_easiest_route_A": [[4.8, 6.38, 0.0], [4.8, 3.39, 0.0], [2.4, 5.23, 0.0], [2.4, 8.3, 0.0], [4.8, 8.8, 1.51], [2.4, 2.55, 1.64], [2.4, 2.55, 25.06], [4.8, 8.8, 25.19], [9.6, 6.38, 0.0], [9.6, 3.39, 0.0], [7.2, 5.23, 0.0], [7.2, 8.3, 0.0], [9.6, 8.8, 1.51], [7.2, 2.55, 1.64], [7.2, 2.55, 25.06], [9.6, 8.8, 25.19], [1.2, 1.06, 0.0], [3.6, 1.06, 0.0], [5.97, 4.74, 1.99], [3.63, 4.74, 1.99], [3.63, 4.74, 24.72], [5.97, 4.74, 24.72], [6.0, 1.06, 0.0], [8.4, 1.06, 0.0], [10.77, 4.74, 1.99], [8.43, 4.74, 1.99], [8.43, 4.74, 24.72], [10.77, 4.74, 24.72], [4.81, 0.73, 2.24], [2.41, 6.95, 2.26], [4.83, 3.11, 3.51], [4.81, 6.3, 3.61], [2.45, 1.3, 4.07], [2.43, 4.49, 4.2], [2.4, 6.94, 5.38], [4.85, 0.59, 5.44], [4.85, 5.05, 5.98], [4.83, 8.23, 6.01], [2.47, 1.25, 7.38], [2.38, 4.5, 7.16], [2.43, 8.87, 7.85], [4.94, 2.41, 7.85], [4.67, 4.88, 9.05], [4.88, 8.18, 9.17], [2.06, 3.51, 9.59], [2.34, 6.42, 9.86], [3.8, 4.58, 12.36], [2.26, 8.81, 11.1], [4.58, 7.07, 11.63], [2.27, 0.68, 11.96], [2.2, 3.0, 13.62], [2.13, 6.23, 13.52], [6.59, 3.14, 12.36], [4.72, 1.21, 13.32], [2.28, 0.63, 14.93], [4.68, 6.85, 14.92], [2.19, 8.72, 15.64], [4.58, 2.54, 15.61], [2.3, 6.33, 16.84], [2.32, 3.22, 16.97], [4.7, 8.14, 17.43], [4.67, 5.0, 17.5], [4.7, 2.57, 18.74], [2.31, 8.89, 18.83], [2.33, 4.41, 19.35], [2.32, 1.19, 19.43], [4.74, 8.29, 20.66], [4.7, 5.09, 20.72], [4.76, 0.6, 21.24], [2.35, 6.94, 21.33], [2.38, 4.5, 22.5], [2.37, 1.31, 22.63], [4.79, 6.31, 23.09], [4.77, 3.12, 23.2], [2.39, 6.95, 24.43], [4.8, 0.72, 24.46], [9.61, 0.72, 2.24], [7.21, 6.94, 2.27], [9.63, 3.11, 3.5], [9.61, 6.31, 3.6], [7.25, 1.29, 4.06], [7.23, 4.49, 4.2], [7.23, 6.92, 5.35], [9.65, 0.59, 5.46], [9.6, 5.1, 5.97], [9.6, 8.34, 6.06], [7.33, 1.12, 7.22], [7.25, 4.39, 7.34], [7.31, 8.91, 7.91], [9.62, 2.6, 7.96], [9.53, 5.09, 9.2], [9.64, 8.25, 9.27], [7.08, 3.14, 9.68], [7.16, 6.48, 9.79], [9.49, 2.58, 11.08], [7.21, 8.83, 11.06], [9.49, 6.96, 11.73], [7.09, 0.56, 11.67], [7.16, 2.64, 14.72], [7.02, 6.04, 13.32], [9.27, 4.08, 13.36], [9.36, 1.19, 13.39], [7.07, 0.12, 15.07], [9.41, 6.93, 15.05], [7.15, 8.71, 15.65], [9.61, 2.56, 15.73], [7.09, 6.36, 16.92], [7.05, 3.29, 17.23], [9.51, 8.18, 17.48], [9.51, 5.01, 17.62], [9.52, 2.55, 18.77], [7.09, 8.89, 18.83], [7.14, 4.5, 19.52], [7.11, 1.2, 19.43], [9.55, 8.3, 20.67], [9.56, 5.08, 20.73], [9.56, 0.6, 21.25], [7.14, 6.94, 21.35], [7.18, 4.5, 22.5], [7.16, 1.3, 22.64], [9.59, 6.31, 23.1], [9.58, 3.12, 23.2], [7.18, 6.95, 24.43], [9.6, 0.73, 24.46], [6.02, 8.56, 3.78], [3.62, 8.55, 3.78], [1.25, 2.82, 5.7], [3.65, 2.82, 5.73], [3.61, 6.61, 7.62], [6.01, 6.62, 7.56], [1.42, 1.06, 9.64], [1.24, 4.8, 11.53], [5.88, 8.41, 13.29], [3.44, 8.43, 13.35], [1.07, 4.74, 15.33], [3.46, 4.7, 15.12], [1.1, 0.92, 17.18], [3.49, 0.94, 17.18], [5.9, 6.66, 19.1], [3.51, 6.65, 19.07], [3.54, 2.83, 20.97], [1.15, 2.84, 20.98], [3.58, 8.56, 22.91], [5.97, 8.57, 22.92], [10.81, 8.56, 3.8], [8.43, 8.56, 3.78], [6.08, 2.81, 5.7], [8.47, 2.84, 5.71], [8.41, 6.67, 7.59], [10.79, 6.71, 7.6], [8.5, 0.95, 9.49], [6.06, 0.78, 9.4], [8.23, 4.81, 11.32], [5.8, 4.98, 11.18], [10.64, 8.43, 13.41], [8.25, 8.43, 13.36], [5.88, 4.72, 15.28], [8.25, 4.76, 15.46], [5.89, 0.94, 17.16], [8.28, 0.94, 17.16], [10.72, 6.65, 19.1], [8.32, 6.68, 19.13], [8.35, 2.82, 21.0], [5.94, 2.84, 20.99], [8.38, 8.56, 22.92], [10.77, 8.57, 22.92], [4.33, 2.31, 10.68]]}, "notes_on_the_results": {"doubts": ["For Zr in place of Cu, with one Cu vacancy, at the boundary: its route along [001] passes a form with an atom on another element's site, and such routes weren't sought systematically.", "For Zr in place of Cu, with one Cu vacancy, at the boundary: its route along [1-30] passes a form with an atom on another element's site, and such routes weren't sought systematically.", "For Zr in place of Cu, with one Cu vacancy, at the boundary: its highest hop along [1-30] moves 4 atoms at once, by 8.0 Å in all, in a cell only 9.6 Å wide, so its barrier may depend on that width.", "For Zr in place of Cu, with one Cu vacancy, in the perfect crystal: its lowest form has an atom on another element's site, and might come apart. Such forms weren't sought systematically, so other cells may have one that was missed. The relaxed hops of its routes don't pass that form, so its barriers assume equilibrium between the forms, and leaving it may take more.", "For Zr in place of Cu, with one Cu vacancy, in the perfect crystal: its route in any direction passes a form with an atom on another element's site, and such routes weren't sought systematically."]}, "run_times": ["search for forms and paths on the learned potential PET-MAD, 2 runs (95 to 167 atoms): 25 to 12,552 s each on 16 vCPUs (AMD EPYC, Intel Xeon).", "r²SCAN relaxations of forms, paths and saddles in the DFT code, 21 runs (95 to 167 atoms): 9 to 176 s each on one H100.", "force constants on the learned potential PET-MAD, from which DFT's optimiser starts, 18 runs (95 to 167 atoms): 25 to 379 s each on 8 vCPUs (AMD EPYC, Intel Xeon).", "search for forms and paths on the learned potential PET-MAD, 18 runs (95 to 167 atoms): 2 to 2,141 s each on 8 vCPUs (AMD EPYC, Intel Xeon).", "r²SCAN single point, with a search for lower electronic states, in the DFT code, 12 runs (167 to 168 atoms): 29 to 43 s each on one H100.", "PBEsol stresses of the perfect crystal, for its lattice, in the DFT code (6 atoms): 51 s on 16 vCPUs (AMD EPYC).", "PBEsol single point, with a search for lower electronic states, in the DFT code, 5 runs (167 to 168 atoms): 17 to 31 s each on one H100.", "RPBE stresses of the perfect crystal, for its lattice, in the DFT code (6 atoms): 49 s on 16 vCPUs (AMD EPYC).", "RPBE single point, with a search for lower electronic states, in the DFT code, 5 runs (167 to 168 atoms): 19 to 28 s each on one H100.", "r²SCAN relaxations of forms, paths and saddles in the DFT code, 4 runs (95 atoms): 134 to 1,344 s each on 8 vCPUs (AMD EPYC 9755).", "r²SCAN single point, with a search for lower electronic states, in the DFT code, 6 runs (95 to 96 atoms): 247 to 442 s each on 8 vCPUs (AMD EPYC, AMD EPYC 9755).", "PBEsol single point, with a search for lower electronic states, in the DFT code, 4 runs (95 to 96 atoms): 120 to 196 s each on 8 vCPUs (AMD EPYC, AMD EPYC 9755).", "RPBE single point, with a search for lower electronic states, in the DFT code, 4 runs (95 to 96 atoms): 129 to 242 s each on 8 vCPUs (AMD EPYC, AMD EPYC 9755)."]}